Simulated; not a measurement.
{"formula": "Fe2P2O7", "space_group": "P-1", "property": "Bader charges", "method": {"name": "r²SCAN+U (U = 2.5 eV on Fe), with Bader's analysis of the density", "program": "our DFT code", "known_error": "In our tests on over 100 crystals, our DFT code's and VASP's mean charges of an element differed by 0.01 e in the median, and by about 0.3 e at most, in perchlorates, where our DFT code's match a calculation with all the electrons."}, "notes": ["Sites are numbered by element in the order of the structure's list, and are given only where an element's atoms differ by 0.05 e or more.", "A Bader charge is not an oxidation state: in a salt it's usually smaller, and in an alloy it also counts how the atoms share the space.", "Our own script averages the atoms' charges, and gives any maximum of the density on a bond between two like atoms of a non-metal or metalloid to those atoms.", "The remaining notes are on the crystal's structure and ground state.", "In our tests on oxides, the gap in r²SCAN with a U missed measured ones by 0.5 eV on average, and was about as often too wide as too narrow.", "r²SCAN+U can choose the wrong magnetic order, or give one to a crystal that really has none."], "values": {"mean_charges_e": {"Fe": 1.55, "P": 3.9, "O": -1.56}, "charges_of_unlike_sites_e": {"O1": -1.64, "O2": -1.55, "O3": -1.54, "O4": -1.55}, "mean_basin_volumes_Å3": {"Fe": 10.5, "P": 2.7, "O": 13.8}}, "structure": {"cell": {"a": 4.502, "b": 5.254, "c": 5.525, "alpha": 103.67, "beta": 97.92, "gamma": 99.14}, "sites": [["Fe", "2i", 0.4825, 0.3184, 0.6994], ["P", "2i", 0.0915, 0.7843, 0.7868], ["O", "1a", 0, 0, 0], ["O", "2i", 0.2125, 0.3812, 0.3699], ["O", "2i", 0.2761, 0.9355, 0.6356], ["O", "2i", 0.2788, 0.6226, 0.9196]], "relaxed_in": "r²SCAN+U (U = 2.5 eV on Fe)", "starting_structure": "a measured one from the Crystallography Open Database"}, "ground_state": {"method": "r²SCAN+U", "program": "our DFT code", "energy_above_hull_meV_per_atom": 0, "magnetic_order": "antiferromagnetic"}, "notes_on_the_results": {"notes": ["The remaining notes are on the crystal's structure and ground state.", "The crystal's relaxation began in space group P1 with 11 atoms in the primitive cell, and ended within 0.03 Å of the higher symmetry of space group P-1."]}, "run_times": {"this_property": ["Our DFT code, r²SCAN+U single point with Bader charges (22 atoms, 180 k-points, spin-polarised): 38 s on 16 vCPUs (AMD EPYC)."]}}